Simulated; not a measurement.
{"formula": "HoIr", "space_group": "Pm-3m", "property": "formation and cohesive energy", "units": {"formation energy": "eV per atom"}, "notes": ["The measured volume is a single paper's, mostly at room temperature, and other papers' can differ from it by 1 or 2%.", "These energies are for 0 K, without zero-point motion, and without spin–orbit coupling unless their method names it.", "The starting structure is a measured one from the Crystallography Open Database, with 2 atoms in the primitive cell.", "Our PAW files hold the 4f electrons of Ho in the core, as those of a trivalent ion, so its 4f moments and levels are left out unless a method treats that shell by name.", "Each ground state has the lowest of a few collinear magnetic orders, which needn't be the real crystal's.", "A method without structure_from relaxed the crystal itself. Its time sums all of its runs on this crystal, with any search of magnetic orders. A method with structure_from starts from that ground state, whose runs its time leaves out, and so does one with relaxed_again_from, which then relaxes the crystal by its own method. Runs on elements and free atoms, which many crystals share, are mostly left out too. Machines differ, so like runs' times can differ severalfold. K-points are counted before symmetry."], "calculated": {"learned potentials": [{"method": "MACE-MPA-0 (a learned potential that was trained on PBE), at its own relaxed structure and not DFT's", "program": "UPET 0.3.1; MACE 0.3.16; ASE 3.30", "values": {"formation energy": -0.852}, "vCPU_hours": 0.19, "longest_run": "The learned potentials MACE-MPA-0 and PET-OMat, relaxation in each (36 atoms): 36 s on 4 vCPUs (AMD EPYC)", "time_is_shared_with": ["PET-OMat"]}, {"method": "PET-OMat (a learned potential that was trained on PBE), at its own relaxed structure and not DFT's", "program": "UPET 0.3.1; MACE 0.3.16; ASE 3.30", "values": {"formation energy": -0.856}, "vCPU_hours": 0.19, "longest_run": "The learned potentials MACE-MPA-0 and PET-OMat, relaxation in each (36 atoms): 36 s on 4 vCPUs (AMD EPYC)", "time_is_shared_with": ["MACE-MPA-0"]}], "the local density approximation": [{"method": "LDA", "program": "our DFT code", "notes": ["Its PAW files were made for PBE, and in tests two programs' LDA formation energies typically differed by 0.01 eV per atom, and by 0.02 in oxides."], "values": {"formation energy": -0.857}, "volume_above_measured_percent": -4.7, "magnetic_order": "none", "vCPU_hours": 0.022, "longest_run": "Our DFT code, LDA relaxation (2 atoms, 2,916 k-points, 5 steps): 6 s on 4 vCPUs (AMD EPYC)"}], "GGAs": [{"method": "AM05", "program": "VASP 6.6.1", "values": {"formation energy": -0.771}, "volume_above_measured_percent": -2.3, "magnetic_order": "none"}, {"method": "BLYP", "program": "our DFT code", "values": {"formation energy": -1.017}, "volume_above_measured_percent": 7.4, "magnetic_order": "none", "vCPU_hours": 0.073, "longest_run": "Our DFT code, BLYP relaxation (2 atoms, 2,916 k-points, spin-polarised, 6 steps): 14 s on 4 vCPUs (AMD EPYC)"}, {"method": "PBE", "program": "VASP 6.6.1", "values": {"formation energy": -0.842}, "volume_above_measured_percent": 2.4, "magnetic_order": "none"}, {"method": "PBE", "program": "our DFT code", "values": {"formation energy": -0.836}, "volume_above_measured_percent": 2.4, "magnetic_order": "none", "vCPU_hours": 0.04, "longest_run": "Our DFT code, PBE relaxation (2 atoms, 2,916 k-points, spin-polarised, 5 steps): 12 s on 4 vCPUs (AMD EPYC)"}, {"method": "PBEsol", "program": "our DFT code", "values": {"formation energy": -0.816}, "volume_above_measured_percent": -2.0, "magnetic_order": "none", "vCPU_hours": 0.051, "longest_run": "Our DFT code, PBEsol relaxation (2 atoms, 2,916 k-points, spin-polarised, 7 steps): 16 s on 4 vCPUs (AMD EPYC)"}, {"method": "PBEsol", "program": "VASP 6.6.1", "values": {"formation energy": -0.817}, "volume_above_measured_percent": -2.0, "magnetic_order": "none"}, {"method": "revPBE", "program": "our DFT code", "values": {"formation energy": -0.824}, "volume_above_measured_percent": 4.1, "magnetic_order": "none", "vCPU_hours": 0.051, "longest_run": "Our DFT code, revPBE relaxation (2 atoms, 2,916 k-points, spin-polarised, 7 steps): 16 s on 4 vCPUs (AMD EPYC)"}, {"method": "RPBE", "program": "our DFT code", "values": {"formation energy": -0.819}, "volume_above_measured_percent": 4.9, "magnetic_order": "none", "vCPU_hours": 0.049, "longest_run": "Our DFT code, RPBE relaxation (2 atoms, 2,916 k-points, spin-polarised, 6 steps): 15 s on 4 vCPUs (AMD EPYC)"}], "GGAs with dispersion forces": [{"method": "BEEF-vdW", "program": "VASP 6.6.1", "values": {"formation energy": -0.891}, "volume_above_measured_percent": 3.4, "magnetic_order": "none"}, {"method": "optB86b-vdW", "program": "VASP 6.6.1", "values": {"formation energy": -0.893}, "volume_above_measured_percent": -0.1, "magnetic_order": "none"}, {"method": "optB88-vdW", "program": "VASP 6.6.1", "values": {"formation energy": -0.972}, "volume_above_measured_percent": 1.8, "magnetic_order": "none"}, {"method": "PBE+D3", "program": "our DFT code", "values": {"formation energy": -0.84}, "volume_above_measured_percent": -1.0, "magnetic_order": "none", "vCPU_hours": 0.038, "longest_run": "Our DFT code, PBE+D3 relaxation (2 atoms, 2,916 k-points, spin-polarised, 5 steps): 11 s on 4 vCPUs (AMD EPYC)"}, {"method": "rev-vdW-DF2", "program": "VASP 6.6.1", "values": {"formation energy": -0.895}, "volume_above_measured_percent": 0.1, "magnetic_order": "none"}, {"method": "revPBE+D3", "program": "our DFT code", "values": {"formation energy": -0.817}, "volume_above_measured_percent": -2.0, "magnetic_order": "none", "vCPU_hours": 0.051, "longest_run": "Our DFT code, revPBE+D3 relaxation (2 atoms, 2,916 k-points, spin-polarised, 7 steps): 16 s on 4 vCPUs (AMD EPYC)"}, {"method": "rVV10", "program": "VASP 6.6.1", "values": {"formation energy": -0.888}, "volume_above_measured_percent": 5.1, "magnetic_order": "none"}, {"method": "vdW-DF-cx", "program": "VASP 6.6.1", "values": {"formation energy": -0.867}, "volume_above_measured_percent": -1.4, "magnetic_order": "none"}, {"method": "vdW-DF2", "program": "VASP 6.6.1", "values": {"formation energy": -1.052}, "volume_above_measured_percent": 10.7, "magnetic_order": "none"}, {"method": "vdW-DF3-opt2", "program": "VASP 6.6.1", "values": {"formation energy": -0.897}, "volume_above_measured_percent": -0.3, "magnetic_order": "none"}, {"method": "BEEF-vdW, with its ensemble's spread", "program": "VASP 6.6.1", "relaxed_again_from": "r²SCAN", "uncertainty_of_the_calculation": {"formation energy": 0.2}, "values": {"formation energy": -0.893}}], "meta-GGAs": [{"method": "LAK", "program": "VASP 6.6.1", "values": {"formation energy": -0.989}, "volume_above_measured_percent": 5.4, "magnetic_order": "antiferromagnetic"}, {"method": "MS2", "program": "VASP 6.6.1", "values": {"formation energy": -0.758}, "volume_above_measured_percent": -2.1, "magnetic_order": "none"}, {"method": "OFR2", "program": "VASP 6.6.1", "notes": ["In our tests this functional took one or more elements, which it isn't run on, to energies that seem too low by over 0.1 eV per atom. A compound could do the same."], "values": {"formation energy": -0.905}, "volume_above_measured_percent": -1.3, "magnetic_order": "none"}, {"method": "revTPSS", "program": "VASP 6.6.1", "notes": ["In our tests this functional took one or more elements, which it isn't run on, to energies that seem too low by over 0.1 eV per atom. A compound could do the same."], "values": {"formation energy": -0.763}, "volume_above_measured_percent": -1.5, "magnetic_order": "none"}, {"method": "r²SCAN", "program": "our DFT code", "values": {}, "volume_above_measured_percent": 0.3, "magnetic_order": "antiferromagnetic, undecided"}, {"method": "r²SCAN", "program": "VASP 6.6.1", "values": {}, "volume_above_measured_percent": 0.6, "magnetic_order": "antiferromagnetic, undecided"}, {"method": "r²SCAN+D3", "program": "our DFT code", "values": {"formation energy": -0.968}, "volume_above_measured_percent": -1.1, "magnetic_order": "antiferromagnetic, undecided", "vCPU_hours": 0.39, "longest_run": "Our DFT code, r²SCAN+D3 single point with band energies (4 atoms, 2,744 k-points, bands at 270 k-points, spin-polarised): 25 s on 16 vCPUs (Intel Xeon)"}, {"method": "r²SCAN+D4", "program": "our DFT code", "values": {"formation energy": -0.964}, "volume_above_measured_percent": -0.7, "magnetic_order": "antiferromagnetic, undecided", "vCPU_hours": 0.34, "longest_run": "Our DFT code, r²SCAN+D4 single point with band energies (4 atoms, 2,744 k-points, bands at 270 k-points, spin-polarised): 23 s on 16 vCPUs (Intel Xeon)"}, {"method": "r²SCAN+rVV10", "program": "our DFT code", "values": {}, "volume_above_measured_percent": -1.0, "magnetic_order": "antiferromagnetic, undecided"}, {"method": "SCAN", "program": "VASP 6.6.1", "values": {"formation energy": -1.017}, "volume_above_measured_percent": -1.8, "magnetic_order": "ferromagnetic, too faint to trust"}, {"method": "r²SCAN+rVV10, corrected for spin–orbit coupling", "program": "our DFT code", "structure_from": "r²SCAN+rVV10", "spin_orbit_shift_from": {}, "values": {}}, {"method": "r²SCAN, corrected for spin–orbit coupling", "program": "our DFT code", "structure_from": "r²SCAN", "spin_orbit_shift_from": {}, "values": {}}], "hybrid functionals": [{"method": "B3LYP", "program": "our DFT code", "values": {"formation energy": -1.154}, "volume_above_measured_percent": 4.5, "magnetic_order": "antiferromagnetic, undecided", "vCPU_hours": 8.0, "longest_run": "Our DFT code, B3LYP relaxation (4 atoms, 512 k-points, spin-polarised, 6 steps): 14 min on 16 vCPUs (AMD EPYC)"}, {"method": "HSE06", "program": "our DFT code", "values": {"formation energy": -0.963}, "volume_above_measured_percent": 0.2, "magnetic_order": "antiferromagnetic, undecided", "vCPU_hours": 5.7, "longest_run": "Our DFT code, HSE06 relaxation (4 atoms, 512 k-points, spin-polarised, 4 steps): 7.7 min on 16 vCPUs (AMD EPYC)"}, {"method": "HSE06+D3", "program": "our DFT code", "values": {"formation energy": -1.01}, "volume_above_measured_percent": -4.5, "magnetic_order": "antiferromagnetic, undecided", "vCPU_hours": 8.1, "longest_run": "Our DFT code, HSE06+D3 relaxation (4 atoms, 512 k-points, spin-polarised, 6 steps): 18 min on 16 vCPUs (AMD EPYC)"}, {"method": "HSEsol", "program": "our DFT code", "values": {"formation energy": -0.97}, "volume_above_measured_percent": -2.6, "magnetic_order": "antiferromagnetic, undecided", "vCPU_hours": 8.8, "longest_run": "Our DFT code, HSEsol relaxation (4 atoms, 512 k-points, spin-polarised, 6 steps): 19 min on 16 vCPUs (Intel Xeon)"}, {"method": "r²SCAN0", "program": "our DFT code", "values": {"formation energy": -1.101}, "volume_above_measured_percent": -0.4, "magnetic_order": "antiferromagnetic, undecided", "vCPU_hours": 7.9, "longest_run": "Our DFT code, r²SCAN0 relaxation (4 atoms, 512 k-points, spin-polarised, 4 steps): 9.4 min on 16 vCPUs (AMD EPYC)"}, {"method": "r²SCANh", "program": "our DFT code", "values": {"formation energy": -1.018}, "volume_above_measured_percent": -0.1, "magnetic_order": "antiferromagnetic, undecided", "vCPU_hours": 6.0, "longest_run": "Our DFT code, r²SCANh relaxation (4 atoms, 512 k-points, spin-polarised, 4 steps): 12 min on 16 vCPUs (AMD EPYC)"}, {"method": "HSE06, corrected for spin–orbit coupling", "program": "our DFT code", "structure_from": "HSE06", "spin_orbit_shift_from": {"formation energy": "r²SCAN+SOC in VASP"}, "values": {"formation energy": -0.974}}], "the RPA": [{"method": "RPA", "program": "VASP 6.6.1", "structure_from": "r²SCAN", "magnetic_order_of_its_ground_state": "antiferromagnetic, undecided", "uncertainty_of_the_calculation": {"formation energy": 0.09}, "notes": ["The RPA's orbitals, r²SCAN's and not PBEsol's, were chosen here partly because they matched measured energies and volumes slightly better, in tests that may have included this crystal."], "values": {"formation energy": -0.89}}]}, "without_a_value": [{"methods": ["PBE0 in our DFT code"], "why": "It gave no result. The electrons lost their state as the crystal relaxed in PBE0."}, {"methods": ["HSE06 in VASP"], "why": "Our set-up doesn't run it."}, {"methods": ["r²SCAN in ABINIT"], "why": "Our set-up doesn't run it."}, {"methods": ["r²SCAN-L in VASP"], "why": "Our set-up doesn't run it."}, {"methods": ["AFQMC on cohesion, on r²SCAN in our DFT code"], "why": "Our set-up doesn't run it: AFQMC isn't set up for Ho, for want of an atomic dataset with which its Hartree–Fock and RPA parts are known to be sound."}, {"methods": ["diffusion Monte Carlo on cohesion, on r²SCAN in our DFT code"], "why": "Our set-up doesn't run it: This tool has no energy for a free atom of Ho."}], "notes_on_the_results": {"notes_on_several_methods": [{"methods": ["r²SCAN", "r²SCAN+rVV10", "r²SCAN+rVV10, corrected for spin–orbit coupling", "r²SCAN, corrected for spin–orbit coupling"]}]}}